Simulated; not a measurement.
{"formula": "LaHfZn2", "space_group": "P4/mmm", "property": "electric field gradients and quadrupole couplings", "method": {"name": "r²SCAN", "program": "dft", "known_error": "In our tests on 74 crystals, 83 quadrupole couplings of various elements lay typically 10% from the measured ones, and within 25% four times in five, though small ones can be far off."}, "notes": ["The gradients are for atoms at rest. Vzz is the tensor's principal value of largest size. A coupling is the size of eQVzz/h, for the isotope's tabulated quadrupole moment Q (Stone, IAEA, INDC(NDS)-0833, 2021).", "Spin–orbit coupling is left out, which can move the gradients at and beside Hf. In our tests it moved some heavy elements' by next to nothing, and Bi's in Bi₂Se₃ by over half."], "caution": "Some of these results are doubtful; see the notes after them.", "structure": {"cell": {"a": 3.435, "c": 7.284}, "sites": [["La", "1a", 0, 0, 0], ["Hf", "1b", 0, 0, 0.5], ["Zn", "2h", 0.5, 0.5, 0.3004]], "relaxed_in": "r²SCAN", "starting_structure": "a calculated one from the Alexandria database"}, "values": {"sites": {"La": {"Vzz_1e21_V_per_m2": -17.2, "asymmetry": 0.0, "Vzz_axis": "along c (towards a neighbouring Hf)", "isotope": "139La", "quadrupole_coupling_size_MHz": 85.7, "highest_NQR_line_MHz": 18.4}, "Hf": {"Vzz_1e21_V_per_m2": 19.0, "asymmetry": 0.0, "isotope": "177Hf", "quadrupole_coupling_size_MHz": 1547, "highest_NQR_line_MHz": 331}, "Zn": {"Vzz_1e21_V_per_m2": -0.14, "asymmetry": 0.0, "isotope": "67Zn", "quadrupole_coupling_size_MHz": 0.402, "highest_NQR_line_MHz": 0.121}}}, "ground_state": {"method": "r²SCAN", "program": "dft", "energy_above_hull_meV_per_atom": 86, "magnetic_order": "none"}, "notes_on_the_results": {"notes": ["At Hf and Zn, a coarser mesh of k-points may change the gradient by up to a quarter, or by 0.04 × 10²¹ V/m² where it is small."]}, "run_times": {"this_property": ["r²SCAN single point with electric field gradients (4 atoms, 11,520 k-points): 45 s on 16 vCPUs (Intel Xeon).", "r²SCAN single point with electric field gradients (4 atoms, 4,536 k-points): 33 s on 4 vCPUs (Intel Xeon).", "Together these used 14 vCPU-minutes."]}}